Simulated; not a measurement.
{"defect": "a vacancy of N", "passivant": "H", "place": "6.1 Å into the Al₀.₂₅Ga₀.₇₅N from interface 2, the N face, (000-1), of Al₀.₂₅Ga₀.₇₅N under Al₂O₃", "stack": "Al₂O₃ on Al₀.₂₅Ga₀.₇₅N(0001)", "series": ["the passivants of one N vacancy (at N65, a vacancy of N) in a stack of Al₂O₃ on Al₀.₂₅Ga₀.₇₅N(0001), by the passivant", "H at the N vacancy of Al₀.₂₅Ga₀.₇₅N in a stack of Al₂O₃ on Al₀.₂₅Ga₀.₇₅N(0001), by its depth at interface 1, the Ga face, (0001), of Al₀.₂₅Ga₀.₇₅N under Al₂O₃"], "model": "The clean cell has 285 atoms and is 11.5 × 11.5 Å in the plane. It repeats 13 Å of Al₀.₂₅Ga₀.₇₅N and 11 Å of amorphous Al₂O₃, with no vacuum. The cell is a periodic stack of 13 Å of Al₀.₂₅Ga₀.₇₅N(0001), at GaN's r²SCAN lattice in the plane, and 11 Å of amorphous Al₂O₃, of about 3.2 g/cm³. The alloy's Al atoms lie at random, while its band edges are those of an ordered crystal. The channel's two faces have 12 N–Al, 10 Ga–O, 4 Al–O, 3 N–H and 1 Ga–H bonds. The film has just enough oxygen to close every shell. The learned potentials NEP89 and PET-MAD melted the film and cooled it over about 110 ps, with restraints that kept the faces' chosen bonds, the layers and a small dipole, and hindered its crystallising. It was chosen from several such quenches for a clean gap and a weak field in the channel, in r²SCAN, as Al₂O₃ on GaN(0001), whose elements were then changed. r²SCAN made and undid 24 defects in it, to let it settle, and relaxed its atoms and its period. A real interface has many local structures, and this is only one model. The disorder of so small a cell leaves a built-in field of about 0.6 V/nm in the film, in HSE06, which shifts its levels with depth. The Al₂O₃ has partly ordered, following the crystal, with its O in five planes, so it is no true glass, though its band edges are taken as the glass's.", "method": "Plane-wave PAW DFT in our DFT code, with waves that fade out about a cutoff of 510 eV and end at 561, the one k-point (¼, ¼, ¼) and 0.01 eV of Gaussian smearing. The meta-GGA r²SCAN and the screened hybrid HSE06 each relaxed all the atoms, at a fixed lattice. The learned potential PET-MAD, which knows no charge, relaxed 86 starts of the bare defect and 40 with the passivant, and proposed their forms. Rough neutral single points, and then the relaxed states' orbitals, suggested which charges could be stable with the Fermi level between about -0.3 and 4.0 eV on HSE06's scale below. No charge past ±4 was tried, nor past ±2 in a cell that differs from the clean one only by an O atom or an added H. r²SCAN relaxed the likeliest forms, and any that were built by rule, with the charge +3, +2, +1, 0, −1, −2, −3 or −4 when bare and +4, +3, +2, +1, 0, −1, −2, −3 or −4 with the passivant. In each charge that the bare defect or the passivated one held, it also relaxed any new form among the lowest two that another learned potential found from those forms and 32 or more distortions. For the bare and the passivated defect that search had two rounds, whose starts and forms are counted together, repeats included. The second had more and other distortions, and handed up to twice as many forms to r²SCAN. Since the first binding energies suggested that the two cells had settled differently, each was then also started from the other's stable states, with the passivant taken out or put in as ions. Forms in which two of the alloy's own unlike atoms had changed places were dropped, and the lowest were relaxed again with those changed back. HSE06 relaxed the lowest of them, and further starts. Each charge's lowest state was then solved again with a free spin and a search for lower electronic states. A charge counts only if it stays at the defect, and its periodic images are removed by this study's own solution of Komsa and Pasquarello's model for layered dielectrics. The single points are only of the charges that HSE06 holds. So small a cell can't show a shallow level. A layer's band edges are calculated apart, in the same functional on a k-mesh, and lined up by the potential at its inner atoms. They are the bulk material's, and lack a thin layer's confinement, though a monolayer's are those of the lone sheet. A crystal's have r²SCAN's shift from spin–orbit coupling, which nothing else has, and a glass's lie in the tails of its bands. No energy has vibrations or temperature.", "known_errors": "Against 10 measured activation energies of H₂'s reaction with dangling bonds and of the H's loss, with zero-point terms, HSE06 was 0.35 eV off on average (16% of their size). That missed our marks, but beat predicting no change between like cases. The others' mean misses were: HISS 0.36 eV (17%), r²SCAN 0.39 eV (18%). At the Si and Ge of a channel, its barriers counted from H₂ in the gas were on average 0.33 eV too low (21%), and its energies to free an H atom 0.48 eV too high (18%). Some of the measured barriers count from H₂ dissolved in the oxide, which could move that first error by 0.1 eV (6%) either way. Those are all in Si, SiGe, SiC or SiO₂, and no other material's, passivant's or step's energy was checked. r²SCAN's anharmonic X–H stretches were on average 2.6% from 12 measured ones, some of them on free surfaces. That failed our check, as it did no better between like cases than predicting no change. Against 10 measured levels of dangling bonds at Si and SiC under SiO₂, HSE06 was 0.58 eV off on average (28% of the gap). That failed our check, as it did no better between like cases than predicting no change. On Si its +1/0 levels were on average 0.31 eV too low (28%), and its 0/−1 levels 0.13 eV too high (12%). On SiC those of a C adatom over a second-layer C, which may not be the measured centre, were 2.01 eV too high (62%). On the hollow site, which was tried afterwards, its +1/0 level was 0.43 eV too low (13%), and its 0/−1 level 0.92 eV too high (28%). Against 46 measured levels of main-group defects in bulk crystals, placed in the middle of such stacks' channels, HSE06 gave a value for 43, and was 0.13 eV off on average (7% of the gap). That missed our marks, but beat predicting no change between like cases. Against 24 measured levels of transition metals placed likewise, HSE06 was 0.18 eV off on average (13% of the gap). That passed our check. Against 9 measured levels in insulators, which are less surely assigned, HSE06 gave a value for 7, and was 0.54 eV off on average (8% of the insulator's calculated gap), mostly too low. That missed our marks, but beat predicting no change between like cases. Against 36 measured valence offsets at insulators, HSE06 was 0.73 eV off on average (36% of their size), mostly too low. That missed our marks, but beat predicting no change between like cases. HSE06's isotropic hyperfine couplings were a median of 22% from 9 measured ones. That missed our marks, but beat predicting no change between like cases. This stack's HSE06 barrier for holes from Al₀.₂₅Ga₀.₇₅N into amorphous Al₂O₃, at its (0001) face, is 0.77 eV (77%) under the median of 2 laboratories' measurements. This stack's HSE06 barrier for electrons from Al₀.₂₅Ga₀.₇₅N into amorphous Al₂O₃, at its (0001) face, is 0.64 eV (30%) under one laboratory's measurement. A 4×4 k-mesh moved r²SCAN's formation energies of seven defects by up to 0.03 eV (about 1%) in a stack on Si that is 12 Å wide, and a Si vacancy's by 0.18 eV (about 5%) in one of 11 Å. The search for forms had one round unless the method says two, and it can miss a lower one, above all in a glass. After one round, a harder search put some charge over 0.1 eV lower in r²SCAN in 18 of 70 random defects, by 0.55 eV on average (19% of those formation energies) and up to 1.3. After two, a third round did so in 8 of 50 others, by 0.47 eV on average (23% of those formation energies) and up to 1.0. A state with fewer than two unpaired electrons had our DFT code's light search for lower electronic states, and its standard one lowered none of 180 such states. In 139 defects, VASP's r²SCAN levels on the same structures differed by 0.02 eV on average (0.8% of the first layer's HSE06 gap). In 73 cases drawn at random, a wider search from another seed found a passivated form over 0.1 eV lower in r²SCAN for 21, by up to 3.44 eV (74% of its binding energy). In 69 cases, VASP's r²SCAN binding energy on the same structures differed by 0.03 eV on average (0.5%).", "notes": ["In HSE06's charge +2 the passivant is beyond a covalent bond's length from every atom of the stack.", "The lone interstitial: In HSE06's charge +1 it brings the new bonds Ga46–H286 and N61–H286. In HSE06's charge −1 it brings the new bonds Al47–H286, Ga48–H286 and Ga52–H286.", "With the passivant: At a level outside the gap of Al₀.₂₅Ga₀.₇₅N, one of the two charges would in time give its carrier to those bands. It stays at the defect here, since this thin cell's gap is wider or its own atoms hold it."], "conventions": "Edges, levels and orbitals count from each functional's own valence edge of Al₀.₂₅Ga₀.₇₅N, where that layer comes nearest to the bare defect, though a lone interstitial inside that layer counts from the edge at its own place. A built-in field makes that edge vary with depth, which moves any energy that changes the charge. A binding energy is what it takes to remove the passivant, and a reaction energy is negative where passivation gives energy off. An energy at an edge or at mid-gap has the Fermi level there in Al₀.₂₅Ga₀.₇₅N, and each defect in its lowest held charge. Atoms keep their numbers in the clean stack, added ones follow those, and z runs across the layers. Each near atom is at its periodic image nearest the defect, so a bond may cross the cell's edge. An IAO charge is an atom's charge in our DFT code's intrinsic atomic orbitals.", "band_edges_eV": {"HSE06": {"Al₀.₂₅Ga₀.₇₅N": {"valence": 0.0, "conduction": 3.71}, "amorphous Al₂O₃": {"valence": -1.05, "conduction": 4.39}}, "HISS": {"Al₀.₂₅Ga₀.₇₅N": {"valence": 0.0, "conduction": 4.6}, "amorphous Al₂O₃": {"valence": -1.27, "conduction": 5.24}}, "TASK": {"Al₀.₂₅Ga₀.₇₅N": {"valence": 0.0, "conduction": 3.67}, "amorphous Al₂O₃": {"valence": -0.88, "conduction": 5.24}}, "r²SCAN": {"Al₀.₂₅Ga₀.₇₅N": {"valence": 0.0, "conduction": 2.89}, "amorphous Al₂O₃": {"valence": -0.77, "conduction": 3.6}}, "G₀W₀ from HSE06, in the bulk crystal, on HSE06's scale, with no like correction to the defect's levels": {"known_error": "G₀W₀'s edges aren't shown to be better than the hybrids'. It has no vertex terms or vibrations, its gap of Si is 1.41 eV, or 26% over the 1.12 measured at room temperature, and a start from r²SCAN made seven crystals' gaps 6 to 15% narrower.", "Al₀.₂₅Ga₀.₇₅N": {"valence": -0.83, "conduction": 3.65}}}, "binding_energy_eV": {"against a free H atom": {"with both in charge +2": {"HSE06": 3.41, "HISS": 3.53, "r²SCAN": 3.46}, "with both in charge +1": {"HSE06": 1.3, "HISS": 1.37, "r²SCAN": 1.48}, "with both in charge 0": {"HSE06": 2.48, "HISS": 2.59, "r²SCAN": 2.54}, "with both in charge −1": {"HSE06": 1.96, "HISS": 2.04, "r²SCAN": 2.11}, "at the valence edge": {"HSE06": 2.81, "HISS": 2.51, "r²SCAN": 3.45}, "at mid-gap": {"HSE06": 2.09, "HISS": 2.21, "r²SCAN": 2.04}, "at the conduction edge": {"HSE06": 2.3, "HISS": 2.08, "r²SCAN": 2.54}}, "against interstitial H, as found at one place 5.0 Å into the Al₀.₂₅Ga₀.₇₅N": {"at the valence edge, where HSE06 gives that the charge +1": {"HSE06": -0.24, "r²SCAN": 0.93}, "at mid-gap, where HSE06 gives that the charge +1": {"HSE06": 0.91, "r²SCAN": 0.96}, "at the conduction edge, where HSE06 gives that the charge −1": {"HSE06": 1.33, "r²SCAN": 1.73}}}, "reaction_energy_at_mid-gap_eV": {"exchanging atoms with H₂ molecules": {"HSE06": 0.17, "HISS": 0.06, "r²SCAN": 0.3}}, "effect on the gap of Al₀.₂₅Ga₀.₇₅N": {"bare, it has a deep level in the gap; with the passivant, it has a deep level in the gap": ["HSE06", "HISS", "TASK", "r²SCAN"]}, "lowest_held_charges_as_the_Fermi_level_rises_through_that_gap": {"bare": {"HSE06": ["+3", "+1", "0", "−1"], "HISS": ["+3", "+1", "0", "−1"], "TASK": ["+3", "+1", "0", "−1"], "r²SCAN": ["+3", "+2", "+1", "0"]}, "passivated": {"HSE06": ["+2", "0"], "HISS": ["+2", "0"], "TASK": ["+2", "0"], "r²SCAN": ["+2", "0"]}}, "charge_transition_levels_eV": {"bare": {"+3/+2, which are never the lowest together in HSE06": {"HSE06": 0.6, "HISS": 1.01, "TASK": 0.09, "r²SCAN": 0.01}, "+3/+1": {"HSE06": 0.57, "HISS": 0.99, "TASK": 0.0, "r²SCAN": 0.02}, "+2/+1, which are never the lowest together in HSE06": {"HSE06": 0.54, "HISS": 0.97, "TASK": -0.08, "r²SCAN": 0.02}, "+1/0": {"HSE06": 3.33, "HISS": 3.84, "TASK": 2.91, "r²SCAN": 2.67}, "0/−1": {"HSE06": 3.53, "HISS": 4.08, "TASK": 3.16, "r²SCAN": 2.97}}, "passivated": {"+2/+1, which are never the lowest together in HSE06": {"HSE06": 2.65, "HISS": 3.13, "TASK": 2.26, "r²SCAN": 2.0}, "+2/0": {"HSE06": 2.4, "HISS": 2.88, "TASK": 1.98, "r²SCAN": 1.8}, "+1/0, which are never the lowest together in HSE06": {"HSE06": 2.15, "HISS": 2.62, "TASK": 1.69, "r²SCAN": 1.61}, "0/−1": {"HSE06": 4.05, "HISS": 4.63, "TASK": 3.78, "r²SCAN": 3.4}}}, "agreement_of_the_functionals": {"spread_of_the_binding_energy_at_mid-gap": "0.17 eV, or 8% of HSE06's binding energy", "all_give_the_reaction_with_the_elements_one_sign": true}, "bare_at_mid-gap_in_HSE06": [{"charge": "+1", "net_spin_moment_mu_B": 0, "atoms": [{"atom": "Al83", "bonds_angstrom": {"N69": 1.858, "N98": 1.864, "N62": 1.864}, "bond_angles_degrees": [111.2, 113.7, 114.2], "iao_charge": 0.97, "iao_charge_in_the_clean_stack": 1.08}, {"atom": "Ga50", "bonds_angstrom": {"N31": 1.933, "N34": 1.937, "N38": 1.939}, "bond_angles_degrees": [108.5, 110.2, 110.7], "iao_charge": 0.66, "iao_charge_in_the_clean_stack": 0.85}, {"atom": "Ga76", "bonds_angstrom": {"N75": 1.936, "N61": 1.94, "N91": 1.943}, "bond_angles_degrees": [108.4, 110.5, 111.4], "iao_charge": 0.68, "iao_charge_in_the_clean_stack": 0.85}, {"atom": "Ga79", "bonds_angstrom": {"N74": 1.927, "N94": 1.93, "N64": 1.938}, "bond_angles_degrees": [109.3, 110.0, 112.2], "iao_charge": 0.7, "iao_charge_in_the_clean_stack": 0.85}], "distances_across_the_defect_angstrom": {"Ga50–Ga79": 3.13, "Ga50–Ga76": 3.14, "Al83–Ga50": 3.19, "Ga76–Ga79": 3.23, "Al83–Ga76": 3.3, "Al83–Ga79": 3.33}, "largest_move_of_a_host_atom_angstrom": {"within 5 Å": 0.12, "beyond": 0.03}, "localised_orbitals": [{"eV": -0.1, "spin": "both", "filling": 1.0, "share_on_the_near_atoms": 0.77, "largest_shares": {"Ga50": 0.12, "Ga76": 0.12, "Ga79": 0.11, "Al83": 0.09}}, {"eV": 3.79, "spin": "both", "filling": 0.0, "share_on_the_near_atoms": 0.71, "largest_shares": {"Ga79": 0.22, "Ga76": 0.13, "Al83": 0.05, "Ga50": 0.05}}, {"eV": 3.88, "spin": "both", "filling": 0.0, "share_on_the_near_atoms": 0.75, "largest_shares": {"Ga50": 0.19, "Ga76": 0.17, "Ga79": 0.06, "N38": 0.06}}, {"eV": 4.15, "spin": "both", "filling": 0.0, "share_on_the_near_atoms": 0.44, "largest_shares": {"Al83": 0.1, "Ga50": 0.07, "Ga79": 0.05, "Ga76": 0.04}}], "included_correction_for_periodic_images_eV": 0.12}], "passivated_in_HSE06": [{"charge": "+2", "net_spin_moment_mu_B": 0, "atoms": [{"atom": "H286", "bonds_angstrom": {}, "iao_charge": -0.19}], "largest_move_of_a_host_atom_angstrom": {"within 5 Å": 0.28, "beyond": 0.04}, "localised_orbitals": [{"eV": 3.51, "spin": "both", "filling": 0.0, "share_on_the_near_atoms": 0.67, "largest_shares": {"Ga79": 0.17, "H286": 0.17, "Ga76": 0.08, "N64": 0.06}}, {"eV": 3.57, "spin": "both", "filling": 0.0, "share_on_the_near_atoms": 0.73, "largest_shares": {"H286": 0.18, "Ga76": 0.14, "Ga50": 0.09, "N91": 0.05}}], "included_correction_for_periodic_images_eV": 0.43, "near_atoms_angstrom": {"H286": [-0.08, -0.94, -0.61], "Ga76": [-1.66, 0.41, 0.06], "Al83": [1.75, -0.46, 0.0], "N61": [-1.09, 2.06, -0.66], "N91": [-1.46, 0.28, 1.95], "N62": [1.99, 1.23, -0.72], "N98": [1.59, -0.54, 1.84], "Ga77": [0.7, 2.53, -0.01], "Ga110": [-0.15, -1.05, 2.58], "Ga50": [-0.15, -1.02, -2.84], "Ga79": [-0.68, -3.07, 0.05], "N92": [0.65, 2.56, 1.95], "N75": [-3.26, -0.31, -0.63], "N69": [2.87, -1.76, -0.68], "N94": [-0.61, -2.82, 1.91], "Ga46": [-1.04, 2.05, -2.64], "N31": [-1.5, 0.24, -3.21]}}, {"charge": "+1", "net_spin_moment_mu_B": 1, "atoms": [{"atom": "H286", "bonds_angstrom": {"Ga76": 1.719, "Al83": 1.815}, "bond_angles_degrees": [145.1], "iao_charge": -0.18}], "new_bonds_angstrom": {"Ga76–H286": 1.72, "Al83–H286": 1.81}, "largest_move_of_a_host_atom_angstrom": {"within 5 Å": 0.2, "beyond": 0.08}, "hirshfeld_spins": {"Ga79": 0.23, "Ga50": 0.19, "N34": 0.07, "H286": 0.07}, "hyperfine_couplings_MHz": [{"atom": "Ga79", "isotope": "Ga-69", "isotropic": 900.5, "principal_values": [837.9, 840.2, 1023.3]}, {"atom": "Ga50", "isotope": "Ga-69", "isotropic": 552.6, "principal_values": [503.9, 505.2, 648.7]}, {"atom": "Ga76", "isotope": "Ga-69", "isotropic": 130.9, "principal_values": [116.7, 117.6, 158.5]}, {"atom": "H286", "isotope": "H-1", "isotropic": 126.9, "principal_values": [117.9, 121.7, 141.2]}], "localised_orbitals": [{"eV": 1.58, "spin": "up", "filling": 1.0, "share_on_the_near_atoms": 0.68, "largest_shares": {"Ga79": 0.2, "Ga50": 0.16, "H286": 0.16, "N34": 0.08}}, {"eV": 3.11, "spin": "down", "filling": 0.0, "share_on_the_near_atoms": 0.68, "largest_shares": {"Ga79": 0.19, "Ga50": 0.17, "H286": 0.15, "N34": 0.06}}], "included_correction_for_periodic_images_eV": 0.11}, {"charge": "0", "net_spin_moment_mu_B": 0, "atoms": [{"atom": "H286", "bonds_angstrom": {"Ga76": 1.628, "Al83": 1.708}, "bond_angles_degrees": [175.9], "iao_charge": -0.22}], "new_bonds_angstrom": {"Ga50–Ga79": 2.71, "Ga76–H286": 1.63, "Al83–H286": 1.71}, "largest_move_of_a_host_atom_angstrom": {"within 5 Å": 0.25, "beyond": 0.08}, "localised_orbitals": [{"eV": 1.32, "spin": "both", "filling": 1.0, "share_on_the_near_atoms": 0.65, "largest_shares": {"Ga79": 0.19, "Ga50": 0.18, "H286": 0.12, "N34": 0.08}}], "included_correction_for_periodic_images_eV": 0.0}, {"charge": "−1", "net_spin_moment_mu_B": 1, "atoms": [{"atom": "H286", "bonds_angstrom": {"Ga76": 1.621, "Al83": 1.647}, "bond_angles_degrees": [162.3], "iao_charge": -0.21}], "new_bonds_angstrom": {"Ga50–Ga79": 2.77, "Ga76–H286": 1.62, "Al83–H286": 1.65}, "largest_move_of_a_host_atom_angstrom": {"within 5 Å": 0.24, "beyond": 0.09}, "hirshfeld_spins": {"Ga50": 0.14, "Ga76": 0.14, "Ga79": 0.13, "Al83": 0.1}, "hyperfine_couplings_MHz": [{"atom": "Ga50", "isotope": "Ga-69", "isotropic": 915.2, "principal_values": [877.9, 890.8, 977.0]}, {"atom": "Ga79", "isotope": "Ga-69", "isotropic": 808.9, "principal_values": [772.0, 781.7, 873.1]}, {"atom": "Ga76", "isotope": "Ga-69", "isotropic": 727.7, "principal_values": [694.8, 697.5, 790.6]}, {"atom": "Al83", "isotope": "Al-27", "isotropic": 173.3, "principal_values": [161.6, 162.9, 195.3]}], "localised_orbitals": [{"eV": 1.56, "spin": "up", "filling": 1.0, "share_on_the_near_atoms": 0.65, "largest_shares": {"Ga50": 0.16, "Ga79": 0.16, "H286": 0.16, "N34": 0.07}}, {"eV": 1.77, "spin": "down", "filling": 1.0, "share_on_the_near_atoms": 0.64, "largest_shares": {"Ga79": 0.18, "Ga50": 0.17, "H286": 0.14, "N34": 0.07}}, {"eV": 3.48, "spin": "up", "filling": 1.0, "share_on_the_near_atoms": 0.68, "largest_shares": {"Ga79": 0.14, "Ga50": 0.13, "Ga76": 0.12, "Al83": 0.08}}], "included_correction_for_periodic_images_eV": 0.1}], "hydrogen's_vibrations_in_r²SCAN": {"charge": "+2", "harmonic_modes_of_its_H_with_all_other_atoms_held_per_cm": [655, 701, 843], "their_zero_point_energy_eV": {"H": 0.136, "D": 0.096}}, "higher_forms_with_the_passivant": {"charge +2": {"r²SCAN": [{"eV_higher": 1.3, "net_spin_moment_mu_B": 0, "new_bonds_angstrom": {"N94–H286": 1.02, "Ga119–H286": 1.89}, "broken_bonds_angstrom": {"N94–Ga119": 2.72}}, {"eV_higher": 1.41, "net_spin_moment_mu_B": 0, "new_bonds_angstrom": {"N98–H286": 1.02, "Ga107–H286": 1.92}, "broken_bonds_angstrom": {"N98–Ga107": 2.62}}, {"eV_higher": 1.51, "net_spin_moment_mu_B": 0, "new_bonds_angstrom": {"N62–H286": 1.04}, "broken_bonds_angstrom": {"N62–Ga80": 2.38}}]}, "charge +1": {"HSE06": [{"eV_higher": 0.15, "net_spin_moment_mu_B": 1, "new_bonds_angstrom": {"Ga76–H286": 1.78, "Ga79–H286": 1.8}}], "r²SCAN": [{"eV_higher": 0.15, "net_spin_moment_mu_B": 1, "new_bonds_angstrom": {"Ga76–H286": 1.77, "Ga79–H286": 1.79}}, {"eV_higher": 0.97, "net_spin_moment_mu_B": 1, "new_bonds_angstrom": {"N31–H286": 1.01, "Ga50–Ga79": 2.64, "Ga50–Al83": 2.69, "Ga50–H286": 1.94}, "broken_bonds_angstrom": {"N31–Ga50": 2.92}}]}, "charge 0": {"r²SCAN": [{"eV_higher": 0.19, "net_spin_moment_mu_B": 0, "new_bonds_angstrom": {"Ga50–H286": 1.63, "Ga76–Ga79": 2.73, "Al83–H286": 1.7}}, {"eV_higher": 0.43, "net_spin_moment_mu_B": 0, "new_bonds_angstrom": {"Ga50–Al83": 2.71, "Ga76–H286": 1.68, "Ga79–H286": 1.67}}, {"eV_higher": 1.16, "net_spin_moment_mu_B": 0, "new_bonds_angstrom": {"Ga50–Ga79": 2.76, "N64–H286": 1.02, "Ga76–Ga79": 2.36}, "broken_bonds_angstrom": {"N64–Ga79": 3.06}}, {"eV_higher": 1.2, "net_spin_moment_mu_B": 0, "new_bonds_angstrom": {"Ga50–Ga76": 2.8, "N61–H286": 1.02, "Ga76–Ga79": 2.36}, "broken_bonds_angstrom": {"N61–Ga76": 3.04}}, {"eV_higher": 1.86, "net_spin_moment_mu_B": 0, "new_bonds_angstrom": {"N34–H286": 1.02, "Ga50–Ga76": 2.82, "Ga50–Al83": 2.54, "Ga76–Ga79": 2.7}, "broken_bonds_angstrom": {"N34–Ga50": 2.93}}, {"eV_higher": 2.16, "net_spin_moment_mu_B": 0, "new_bonds_angstrom": {"Ga50–Al83": 2.36, "Ga76–Ga79": 2.68, "N98–H286": 1.02}, "broken_bonds_angstrom": {"Al83–N98": 3.09}}]}, "charge −1": {"HSE06": [{"eV_higher": 0.16, "net_spin_moment_mu_B": 1, "new_bonds_angstrom": {"Ga50–H286": 1.66, "Al83–H286": 1.76}}], "r²SCAN": [{"eV_higher": 0.17, "net_spin_moment_mu_B": 1, "new_bonds_angstrom": {"Ga50–H286": 1.65, "Al83–H286": 1.75}}]}}, "charges_tried_and_not_held_with_the_passivant": {"r²SCAN": {"−3": "an electron lay in the stack's own empty states, wholly or in part", "−4": "an electron lay in the stack's own empty states, wholly or in part"}}, "run_times": ["r²SCAN relaxation in our DFT code, 59 runs (284 to 286 atoms): 55 to 754 s each on 16 vCPUs (AMD EPYC, Intel Xeon).", "search of the defect's forms with the learned potential PET-MAD, 6 runs (284 to 286 atoms): 131 to 440 s each on 16 vCPUs (AMD EPYC, Intel Xeon).", "r²SCAN single point with a search for lower states in our DFT code, 9 runs (284 to 286 atoms): 111 to 1,011 s each on 16 vCPUs (AMD EPYC, Intel Xeon).", "r²SCAN rough single points on the proposed forms in our DFT code, 14 runs (284 to 286 atoms): 80 to 200 s each on 16 vCPUs (AMD EPYC, AMD EPYC 9755, Intel Xeon).", "relaxations with a learned potential, and not DFT, 24 runs (284 to 286 atoms): 5 to 20 s each on one shared H100.", "HSE06 relaxation in our DFT code, 5 runs (285 to 286 atoms): 204 to 664 s each on 16 vCPUs (AMD EPYC, Intel Xeon).", "HSE06 single point with a search for lower states in our DFT code, 6 runs (284 to 285 atoms): 33 to 48 s each on one H200.", "HSE06 relaxation in our DFT code, 6 runs (284 atoms): 14 to 35 s each on one H200.", "r²SCAN relaxation in our DFT code, 78 runs (284 to 285 atoms): 11 to 37 s each on one H100.", "r²SCAN single point with a search for lower states in our DFT code, 13 runs (284 to 285 atoms): 12 to 28 s each on one H100.", "HSE06 relaxation in our DFT code, 29 runs (284 to 285 atoms): 16 to 35 s each on one H100.", "HSE06 single point with a search for lower states in our DFT code, 15 runs (284 to 286 atoms): 36 to 48 s each on one H100.", "HISS single point with a search for lower states in our DFT code, 6 runs (284 to 285 atoms): 49 to 65 s each on one H200.", "TASK single point with a search for lower states in our DFT code, 6 runs (284 to 285 atoms): 141 to 534 s each on 16 vCPUs (AMD EPYC, Intel Xeon).", "HISS single point with a search for lower states in our DFT code, 4 runs (285 atoms): 50 to 57 s each on one H100.", "TASK single point with a search for lower states in our DFT code, 4 runs (285 atoms): 13 to 18 s each on one H100.", "r²SCAN displacements of hydrogen in our DFT code (285 atoms): 138 s on 16 vCPUs (AMD EPYC).", "HSE06 relaxation in our DFT code, 2 runs (286 atoms): 295 to 306 s each on 32 vCPUs (AMD EPYC).", "HSE06 single point with a search for lower states in our DFT code, 2 runs (286 atoms): 2,241 to 2,743 s each on 32 vCPUs (Intel Xeon)."]}